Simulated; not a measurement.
{"formula": "Cd2SnSiP4", "space_group": "I-4", "property": "point defect", "of": {"defect": "Al on Si's site"}, "method": {"name": "r²SCAN supercell at one k-point, searched from several starting structures in PBEsol, corrected for its size, and set against HSE06's band edges", "program": "VASP 6.6.1, with our DFT code for the band edges and the permittivity, and pydefect 0.10.1 for the correction", "known_error": "Twenty-four acceptors' levels were 0.26 eV from measured ones on average, and mostly too deep; formation energies were 0.5 eV off for Schottky and Frenkel pairs, nearly all in halides, and a like calculation of neutral oxygen vacancies was 0.8 eV off."}, "notes": ["Charges from +1 to −1 were calculated, in a supercell of 48 atoms whose images lie 10.7 Å apart. There, at one mean-value k-point, away from Γ, VASP relaxed nine defect structures with PBEsol, and then, with r²SCAN, the best at each charge that the defect held. A relaxation stops, often at its first step in the second functional, once it is predicted to gain under 4 meV more in the first or 8 meV in the second, and that gain is counted. One that runs out of steps may have up to 50 meV left. The size correction (after Kumagai and Oba) uses a static permittivity of 12.7 to 13.0 by axis.", "This Al has no valence electron left to give once the defect's charge is −1, so at +1 the further holes are on the host's atoms. Only the nearest neighbours are listed, so longer bonds may be left out.", "The remaining notes are on the crystal's structure and ground state.", "The gap in r²SCAN is typically 20 to 30% too narrow, by our tests."], "structure": {"cell": {"a": 5.81, "c": 11.054}, "sites": [["Cd", "2a", 0, 0, 0], ["Cd", "2c", 0, 0.5, 0.25], ["Sn", "2b", 0, 0, 0.5], ["Si", "2d", 0, 0.5, 0.75], ["P", "8g", 0.2231, 0.2709, 0.6338]], "relaxed_in": "r²SCAN", "starting_structure": "a calculated one, made by putting other elements into a structure from the Materials Project or the Crystallography Open Database and relaxing it with the learned potential PET-OMat"}, "values": {"host_band_gap_eV": 1.95, "stable_charges": [1, -1], "transition_levels": [{"charges": "+1/-1", "above_valence_band_eV": 0.21, "below_conduction_band_eV": 1.75}], "formation_energy_with_fermi_level_at_valence_band_top_eV": {"+1": 0.76, "0": 1.14, "-1": 1.18}, "formation_energy_with_fermi_level_in_mid_gap_eV": 0.2, "growth_for_these_energies": {"favours_the_defect": "most", "chemical_potentials_from_elements_at_0_K_eV": {"Al": -1.22, "Si": -0.55}, "in_equilibrium_with": ["solid CdSiP₂ from the Materials Project", "solid AlP from the Materials Project", "solid CdP₂ from the Materials Project", "solid Cd₃P₂ from the Materials Project"]}}, "ground_state": {"method": "r²SCAN", "program": "our DFT code", "energy_above_hull_meV_per_atom": 4, "magnetic_order": "none"}, "notes_on_the_results": {"notes": ["Aligned by the mean electrostatic potential, HSE06's valence-band top lies 0.27 eV below r²SCAN's, and its conduction-band bottom 0.11 eV above r²SCAN's, whose gap is 1.57 eV with the supercell's settings. These values leave out spin–orbit coupling, which hardly changes the ground state's gap. Unless it is said below, a deep level stays put while those edges move, so its depth changes by that edge's shift.", "The level (+1/−1) takes more than one electron at once (negative U), and there the charge 0 lies 0.17 eV higher.", "At a charge of −1, it has 4 P at 2.34 Å, where Si had 4 P at 2.26 Å. At a charge of +1, it has 4 P at 2.28 to 2.37 Å, where Si had 4 P at 2.26 Å, and lies 0.4 Å off the site, and 2 P atoms have moved 0.8 Å off their sites, and two P have formed a bond of 2.24 Å.", "These energies put the crystal 4 meV per atom above its competing phases of other formulas, which is within the functional's error, so it is taken as level with them, which narrows the chemical potentials' range or fixes them.", "With the Fermi level less than 0.78 eV below the conduction-band bottom its energy is below zero, so it would form until it had pushed the Fermi level back."]}, "run_times": {"this_property": ["Our DFT code, r²SCAN single point (8 atoms, 4×4×4 k-mesh): 9 s on 4 vCPUs (AMD EPYC).", "Our DFT code, HSE06 single point with band energies (8 atoms, 4×4×4 k-mesh, bands at 2 k-points): 47 s on 16 vCPUs (AMD EPYC).", "Our DFT code, r²SCAN single point with band energies (8 atoms, 5×5×5 k-mesh, bands at 4 k-points): 9 s on 4 vCPUs (AMD EPYC).", "Our DFT code, r²SCAN DFPT Γ-point phonons, permittivity and Born charges with their ground state (8 atoms, 75 k-points, 7×7×7 k-mesh for the density and further k-points of its own for the field's response): 45 s on 16 vCPUs (AMD EPYC).", "pydefect, finite-size charge corrections, 8 runs: 2 to 3 s each on 4 vCPUs (Intel Xeon), summing to 18 s.", "Its runs, timed or not, include those on the perfect crystal, and any on an element, but not those behind its hull of competing phases."]}}